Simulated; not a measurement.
{"property": "adsorption energy", "adsorbate": "OH", "adsorbate_name": "hydroxyl radical", "adsorbate_formula": "HO", "surface": "bare Cu(100)", "series": ["Adsorption of OHx on bare Cu(100), changing the number of H", "Adsorption of the radicals CH3, NH2, OH and F on bare Cu(100), changing the element", "Adsorption of OH on bare Cu, changing the face"], "definition": "The energy of the slab with one adsorbate, less those of the relaxed clean slab and the free adsorbate, so that a negative one means binding. It has no zero-point, thermal or spin–orbit term.", "method": "Plane-wave PAW DFT, with a dipole correction and Gaussian smearing of 0.2 eV, extrapolated to none. r²SCAN+rVV10 relaxed the slabs at a cutoff of 570 eV with a shifted 2×2 mesh, and their energies are single points with a shifted 4×4 mesh. rev-vdW-DF2, vdW-DF2 and RPBE each relaxed the lowest structure and its references again, with no search of its own (so a looser form may be lower in it) and with the slab scaled to its own lattice, at 510 eV (570 for vdW-DF2). The free adsorbate is in a box, at Γ with 0.01 eV of smearing. The DFT code's cutoffs are the middle of a smooth edge, and its single points have its search for lower electronic states. The slab's runs have no spin, and that with the adsorbate was tested for a magnetic state.", "slab": "The slab was cut from the bulk crystal, with 4 atomic layers. The lowest 2 are held at the bulk's places. Its cell has 64 Cu, and one adsorbate on one side, which is 0.99 per nm².", "search": "The learned potential PET-MAD with D3 and another learned potential proposed poses from 208 starts and 24 further moves. DFT took a few steps in 6 trials, and went on to relax 3. The search was for the whole molecule, and didn't look for its reactions, whose products may lie much lower. Starts were put in contact, so a barrier may lie between the gas and a structure here.", "known_errors": "Against 21 measured energies of atoms, CH₃, CO and NO on late transition metals, most at a higher coverage than ours, r²SCAN+rVV10 failed our check. It missed them by 0.55 eV on average (23% of their mean), always binding too strongly, and changes between like cases by 0.14 eV (38%). The other methods' errors in the energies were 20% in rev-vdW-DF2, 8% in vdW-DF2 and 8% in RPBE. For CO and NO alone r²SCAN+rVV10's error was 51%, and it put CO on another site on 4 of 5 metals where it is measured on top. Against the RPA on its own structures, on Cu, Ru, Mo and TiN, r²SCAN+rVV10 bound molecules more strongly by 0.42 eV on average (44%, in 38 cases), and atoms and radicals by 0.45 eV (12%, in 17). rev-vdW-DF2 did so by 21% and 13%. In 70 random cases, two searches that were at least as thorough as this one differed by over 0.05 eV in five (by up to 1.2 eV, or about 50%), and in a sixth only one of them found a minimum with the molecule whole. So a lower structure is missed in a few per cent or more. In 25 cases, 1.3 to 2 times the area moved the energy by 0.02 eV on average (1%), and 0.19 at most. On ten metallic faces two more held layers moved CO's and O's energies by 0.06 eV on average (2%), and by 0.13 at most.", "adsorption_energy_eV": {"r²SCAN+rVV10": -3.44, "rev-vdW-DF2": -3.33, "vdW-DF2": -2.92, "RPBE": -2.75}, "agreement": "The 4 functionals agree on the sign. They span 0.69 eV, or 20% of r²SCAN+rVV10's value.", "in_r²SCAN+rVV10": {"geometry": {"about": "A bond here is a distance within 0.4 Å of the sum of two covalent radii, or 0.3 Å with H.", "binding": "Its O is bonded to 4 Cu of the surface.", "bonds_to_the_surface": {"adsorbate O to surface Cu": {"ang": [2.14, 2.14, 2.14, 2.14], "bond_index_ICOBI": [0.13, 0.13, 0.13, 0.13]}}, "height_of_its_lowest_O_over_the_outermost_Cu_ang": 1.15, "its_most_changed_bonds_free_and_adsorbed_ang": {"O–H": [[0.973, 0.967]]}, "largest_move_in_the_slab_but_for_H_ang": {"Cu": 0.08}, "shortest_distance_to_its_periodic_images_ang": 10.07}, "parts_of_the_energy_eV": {"straining_the_slab": 0.1, "straining_the_adsorbate": 0.01, "joining_the_two_in_those_shapes": -3.55}, "rVV10's_term_within_the_whole_eV": -0.13, "bader_charges_e": {"net_on_the_adsorbate's_atoms": -0.63, "at_its_closest_bonds_before_and_after": {"adsorbate O": [-0.56, -1.21], "surface Cu": [-0.02, 0.16]}}, "dipole_of_the_free_adsorbate_debye": 1.64, "work_function_clean_and_covered_eV": [4.66, 4.27], "d_band_centre_of_the_clean_site_from_the_fermi_level_eV": {"Cu": -2.5}, "moments_muB": {"free_adsorbate": 1.0, "clean_slab": 0.0, "slab_with_the_adsorbate": 0.0, "of_which_on_the_adsorbate_by_hirshfeld": 0.0}, "vibrations": {"about": "Harmonic and unscaled. The slab is fixed but for atoms bonded to the adsorbate (unless 6.5 or more times as heavy as their partner), so some modes are partly the slab's. The zero-point change is with all of it fixed. The adsorbed list has only modes with over 12% of their kinetic energy on the adsorbate. Modes against the surface are rough, and those under 100 cm⁻¹ aren't listed.", "free_per_cm": [3716], "adsorbed_per_cm": [3722, 643, 643, 346, 199, 199, 171, 142, 142, 113, 113], "change_of_zero_point_energy_on_adsorption_eV": 0.12}, "other_relaxed_structures": [{"binding": "Its O is bonded to 2 Cu of the surface.", "closest_bonds": ["adsorbate O to surface Cu, 1.94 Å", "adsorbate O to surface Cu, 1.94 Å"], "energy_from_the_same_zero_eV": -3.29}], "structure": {"about": "In Å, from the slab's nearest atom, with z along the outward normal.", "cell_ang": [[10.07, 0.0, 0.0], [0.0, 10.07, 0.0], [0.0, 0.0, 22.0]], "adsorbate": ["O -1.29 -1.29 1.10", "H -1.29 -1.29 2.07"], "nearest_atoms_of_the_slab": ["Cu 0.00 0.00 0.00", "Cu 0.00 -2.59 0.00", "Cu -2.59 0.00 0.00", "Cu -2.59 -2.59 0.00", "Cu -1.29 -1.30 -1.85", "Cu 1.21 -1.30 -1.78", "Cu -1.30 1.21 -1.78", "Cu -3.80 -1.30 -1.78", "Cu -1.30 -3.80 -1.78", "Cu 2.50 -0.03 -0.06"]}}, "as_the_other_functionals_relaxed_it": {"rev-vdW-DF2": {"lattice_longer_by_percent": 1.3, "bond_from_its_O_to_Cu_ang": 2.17}, "vdW-DF2": {"lattice_longer_by_percent": 5.4, "bond_from_its_O_to_Cu_ang": 2.25}, "RPBE": {"lattice_longer_by_percent": 3.2, "bond_from_its_O_to_Cu_ang": 2.22}}, "orbital_levels_from_the_vacuum_eV": {"about": "An empty level within 1.2 eV of the vacuum is left out.", "r²SCAN+rVV10": {"free_adsorbate": {"highest_filled": -7.69, "lowest_empty": -5.34}}}, "runs_below": "They are those on the slab with its adsorbate, and any that ran out of memory. The references' had like inputs, and are left out with their warnings. The first steps were stopped after six on purpose, which the DFT code can call a failure.", "run_times": ["relaxations with a learned potential, and not DFT (66 atoms): 16 s on one shared H100.", "search for poses with the learned potential PET-MAD-S 1.6.0 and D3 (66 atoms): 345 s on 16 vCPUs (Intel Xeon).", "r²SCAN+rVV10 first steps from several poses in the DFT code, 2 runs (66 atoms): 341 to 558 s each on 8 vCPUs (AMD EPYC, Intel Xeon).", "r²SCAN+rVV10 relaxation, 2 runs (66 atoms): 59 to 137 s each on 8 vCPUs (AMD EPYC).", "r²SCAN+rVV10 forces at displaced structures, for vibrations, in the DFT code (66 atoms): 1,820 s on 8 vCPUs (AMD EPYC).", "r²SCAN+rVV10 single point, 2 runs (66 atoms): 241 to 1,015 s each on 16 vCPUs (AMD EPYC).", "rev-vdW-DF2 relaxation (66 atoms): 55 s on 8 vCPUs (AMD EPYC).", "rev-vdW-DF2 single point (66 atoms): 138 s on 16 vCPUs (Intel Xeon).", "vdW-DF2 relaxation (66 atoms): 112 s on 8 vCPUs (AMD EPYC).", "vdW-DF2 single point (66 atoms): 52 s on 16 vCPUs (AMD EPYC).", "RPBE relaxation (66 atoms): 75 s on 8 vCPUs (AMD EPYC).", "RPBE single point (66 atoms): 39 s on 16 vCPUs (AMD EPYC)."]}